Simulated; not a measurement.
{"formula": "Zr8FeGa2", "space_group": "C2/m", "property": "magnetic ordering temperature, exchange couplings and magnons", "method": {"name": "r²SCAN linear response, with a classical Monte Carlo", "program": "The DFT code and UppASD 6.0.2"}, "notes": ["The spins are turned slightly, with all the electrons free to relax, and the energy is mapped on E = −Σ J e·e over pairs of unit vectors, so a positive J favours parallel spins.", "The response is on a k-mesh of 576 points, with 122 empty bands and a smearing of 0.1 eV.", "The Curie–Weiss temperature is much rougher than an ordering temperature, and can have the wrong sign where couplings compete.", "A coupling's neighbours are the number of such pairs that an atom of its first site has, on average.", "The remaining notes are on the crystal's structure and ground state.", "r²SCAN puts the magnetic metals Cr, Fe and Co too low in energy beside many of their compounds, so one that has been made can seem unstable, most of all where that element is among its competing phases."], "caution": "Some of these results are doubtful; see the notes after them.", "values": {"curie_temperature_K": 21, "mean_field_temperature_K": 32, "curie_weiss_temperature_K": 32, "model_keeps_the_order": true, "magnon_bandwidth_meV": 55, "mean_spins_within_spheres_μB": {"Fe": 0.5}, "chief_couplings": [{"pair": "Fe–Fe", "distance_Å": 4.27, "neighbours": 2, "J_meV": 1.93}, {"pair": "Fe–Fe", "distance_Å": 6.36, "neighbours": 2, "J_meV": 1.29}, {"pair": "Fe–Fe", "distance_Å": 7.67, "neighbours": 4, "J_meV": 0.27}, {"pair": "Fe–Fe", "distance_Å": 8.71, "neighbours": 4, "J_meV": 0.08}, {"pair": "Fe–Fe", "distance_Å": 10.6, "neighbours": 4, "J_meV": 0.12}]}, "structure": {"cell": {"a": 16.89, "b": 4.273, "c": 6.364, "beta": 97.65}, "sites": [["Zr", "4i", 0.0974, 0, 0.5195], ["Zr", "4i", 0.1443, 0, 0.0299], ["Zr", "4i", 0.2828, 0, 0.6577], ["Zr", "4i", 0.4957, 0, 0.2326], ["Fe", "2a", 0, 0, 0], ["Ga", "4i", 0.3186, 0, 0.2247]], "relaxed_in": "r²SCAN", "starting_structure": "a calculated one from the Alexandria database"}, "ground_state": {"method": "r²SCAN", "program": "dft", "energy_above_hull_meV_per_atom": 125, "magnetic_order": "ferrimagnetic", "kind_of_order_is_decided_in_this_method": false}, "notes_on_the_results": {"notes": ["In this calculation it is a metal.", "All of one atom's couplings add up to: Fe +8.26 meV. The model fades them out between 7 and 14 Å, and each sum is of the faded ones, though the chief couplings are given whole.", "In the model this order is stable against every small turn, so no spiral, canting or other order lies lower.", "Moments this small change their size as they turn, which the model leaves out, so the temperatures may be wrong by a factor of two or more.", "The magnons are from linear spin-wave theory without anisotropy, and the stiffness D of ħω = Dq² is 1660 meV Å², the geometric mean of three principal values that run from 710 to 2900. That is an exchange stiffness A of 0.16 pJ/m. The stiffness is for the crystal's own net moment, which is 0.11 times the sum of the model's spins. With the two so far apart, neither stiffness is given as a value. The higher magnons would be broadened by the electrons' spin flips. The model holds these small moments at a fixed size, so its magnons may be far off.", "The remaining notes are on the crystal's structure and ground state.", "The magnetic order is undecided, since the lowest states are too close to rank with confidence. DFT often gives a metal weak moments that the real one lacks, so this one's may not be real."]}, "run_times": {"this_property": ["r²SCAN single point (11 atoms, 80 k-points, spin-polarised, light settings): 36 s on 4 vCPUs (Intel Xeon).", "r²SCAN single point with exchange couplings (11 atoms, 576 k-points, spin-polarised): 61 min on 16 vCPUs (Intel Xeon).", "UppASD, classical Heisenberg Monte Carlo temperature scan with the model's ground state and spin waves (1 spin and 25 couplings per cell, supercells of some thousands of spins): 21 s on 16 vCPUs (AMD EPYC).", "Together these used 16 vCPU-hours."]}}